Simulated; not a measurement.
{"formula": "Sr6YSc(BO3)6", "space_group": "R-3", "property": "Seebeck coefficient against doping and temperature", "of": {"carriers": "electrons"}, "method": {"name": "Boltzmann equation at a constant relaxation time, on HSE06's bands with spin–orbit coupling, as our own script fitted them to its levels and r²SCAN's", "program": "The DFT code and BoltzTraP2 26.3.1", "known_error": "In our only tests with gaps over 1 eV in r²SCAN, on three oxides and TiCoSb, whose gaps reach 2.2 eV, it fell short of all 14 measured coefficients, typically by a third."}, "notes": ["BoltzTraP2 interpolated the bands from 56 k-points that symmetry leaves distinct, and misses further points near the edges by about 2 meV.", "Each mass is that of one parabolic band with as many electrons and the same conductivity or Seebeck coefficient.", "The values without an axis are for grains of all orientations side by side.", "While one sign of carrier conducts, the coefficient depends on how the relaxation time changes with energy, and not on its length. The second set of values has scattering in proportion to the density of states, which in doped crystals missed measurements by more, nearly always falling short, and sometimes had the wrong sign.", "The highest power factor is sought among the dopings of 10¹⁷ to 10²¹ per cm³ that give the coefficient the carriers' own sign, and leave the Fermi level within 0.5 eV of the gap.", "Doping only moves the Fermi level in the static crystal's bands, which is crude at 10²¹ per cm³. Phonon drag and polarons are left out, and whether the crystal can be so doped or so heated isn't calculated.", "The remaining notes are on the crystal's structure and ground state.", "The gap in r²SCAN is typically 20 to 30% too narrow, by our tests."], "values": {"net_doping_per_cm3": [1e+18, 1e+19, 1e+20, 1e+21], "seebeck_coefficient_microvolt_per_K": {"300 K": [-483, -292, -154, -90], "600 K": [-674, -477, -290, -136], "900 K": [-746, -548, -352, -166]}, "seebeck_coefficient_with_scattering_by_density_of_states_microvolt_per_K": {"300 K": [-399, -204, -31, 48], "600 K": [-547, -349, -157, 7], "900 K": [-634, -436, -239, -53]}, "seebeck_coefficient_by_axis_microvolt_per_K": {"a": {"300 K": [-477, -286, -148, -91], "600 K": [-670, -473, -287, -136], "900 K": [-745, -547, -351, -166]}, "c": {"300 K": [-498, -307, -167, -88], "600 K": [-682, -485, -296, -136], "900 K": [-749, -551, -354, -166]}}, "conductivity_over_relaxation_time_1e18_per_ohm_m_s": {"300 K": [0.027, 0.26, 1.9, 9.1], "600 K": [0.01, 0.099, 0.91, 6.0], "900 K": [0.0053, 0.053, 0.51, 4.0]}, "conductivity_over_relaxation_time_by_axis_1e18_per_ohm_m_s": {"a": {"300 K": [0.029, 0.28, 1.9, 8.9], "600 K": [0.01, 0.1, 0.92, 5.9], "900 K": [0.0053, 0.053, 0.51, 4.0]}, "c": {"300 K": [0.024, 0.23, 1.8, 9.5], "600 K": [0.0097, 0.096, 0.89, 6.1], "900 K": [0.0053, 0.052, 0.51, 4.1]}}, "fermi_level_above_the_conduction_band_bottom_eV": {"300 K": [-0.08, -0.02, 0.06, 0.15], "600 K": [-0.27, -0.15, -0.03, 0.11], "900 K": [-0.5, -0.32, -0.14, 0.05]}, "conductivity_mass_in_electron_masses": {"300 K": [1.0, 1.1, 1.5, 3.1], "600 K": [2.8, 2.8, 3.1, 4.7], "900 K": [5.3, 5.3, 5.5, 7.0]}, "seebeck_mass_in_electron_masses": {"300 K": [0.92, 0.96, 1.4, 3.2], "600 K": [2.0, 2.0, 2.2, 2.7], "900 K": [2.4, 2.4, 2.4, 2.4]}, "highest_power_factor_over_relaxation_time_1e10_W_per_m_K2_s": {"300 K": 7.7, "600 K": 12, "900 K": 11}, "doping_at_that_power_factor_per_cm3": {"300 K": 7e+20, "600 K": 6e+20, "900 K": 7e+20}, "seebeck_coefficient_at_that_power_factor_microvolt_per_K": {"300 K": -102, "600 K": -165, "900 K": -190}, "gap_of_these_bands_eV": 6.55}, "structure": {"cell": {"a": 12.253, "c": 9.268}, "sites": [["Sr", "18f", 0.0428, 0.4697, 0.3093], ["Y", "3a", 0, 0, 0], ["Sc", "3b", 0, 0, 0.5], ["B", "18f", 0.0574, 0.1968, 0.2385], ["O", "18f", 0.0022, 0.2626, 0.1901], ["O", "18f", 0.0381, 0.8739, 0.147], ["O", "18f", 0.0499, 0.1641, 0.3829]], "relaxed_in": "r²SCAN", "starting_structure": "a measured one from the Crystallography Open Database"}, "ground_state": {"method": "r²SCAN", "program": "dft", "energy_above_hull_meV_per_atom": 0, "magnetic_order": "none"}, "notes_on_the_results": {"notes": ["The bands are r²SCAN's, corrected by a fit to HSE06's own levels at 36 k-points. Near the edges the fit misses a point that is left out of it by about 5 meV, on average.", "The bands have a gap of 6.55 eV, against a gap of 5.25 eV in r²SCAN with spin–orbit coupling.", "Within 0.3 eV of their bottom, the conduction bands have minima at Γ (one valley) and at Γ (one valley, shared by 2 bands, 0.10 eV higher)."]}, "run_times": {"this_property": ["r²SCAN+SOC single point with band energies, 5 runs (32 atoms, 3×3×3 k-mesh): from 14 s (bands at 3 k-points) to 74 s (bands at 60 k-points) on 16 vCPUs (AMD EPYC), summing to 2.8 min.", "Gaussian-process model of a hybrid's correction to the bands, 3 runs: 2 s each on 4 vCPUs (AMD EPYC), summing to 6 s.", "HSE06+SOC single point with band energies, 5 runs (32 atoms, 3×3×3 k-mesh, bands at 6 k-points, light settings): 3.9 to 5.1 min each on 16 vCPUs (AMD EPYC), summing to 22 min.", "BoltzTraP2, band interpolation and Boltzmann transport (32 atoms, 23 bands, 56 irreducible k-points): 6 s on 4 vCPUs (AMD EPYC).", "BoltzTraP2, band interpolation and search for valleys (32 atoms, 23 bands, 56 irreducible k-points): 2 s on 4 vCPUs (Intel Xeon).", "Together these used 6.8 vCPU-hours."]}}